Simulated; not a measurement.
{"formula": "AcOs2Si2", "space_group": "I4/mmm", "property": "relaxed structure and formation energy", "method": {"name": "r²SCAN", "program": "our DFT code", "known_error": "On alloys and other crystals with few anions or none in our tests, it missed measured formation enthalpies by 0.05 eV per atom and volumes by 1.5% on average."}, "notes": ["A learned potential took the relaxation's first steps, and DFT finished it. No distortion of lower symmetry was looked for, except any that an order of spins or orbitals brings, so the crystal may be unstable against one.", "The values with spin–orbit coupling rest on a further run, with no atom moved. All the others leave it out. In our tests on six compounds, our DFT code and VASP differed by 0.01 eV per atom on average in the coupling's effect on the formation energy.", "The hull is built from a list of measured and predicted phases of these elements, in the same method. Most of those were relaxed by a learned potential and then loosely by DFT, which in a few left the potential's cell as it was.", "In our tests the cohesive energies of 22 transition metals missed by 0.4 eV per atom on average, and a compound carries its elements' errors in proportion.", "The states at the Fermi level are averaged over about 0.1 eV.", "The formation energy is relative to fcc Ac, hcp Os and diamond Si.", "Our list of phases has no other structure of this formula, so none was compared.", "Actinium has no stable isotope, so this crystal is radioactive."], "structure": {"cell": {"a": 4.27, "c": 10.436}, "sites": [["Ac", "2a", 0, 0, 0], ["Os", "4d", 0, 0.5, 0.25], ["Si", "4e", 0, 0, 0.3535]], "relaxed_in": "r²SCAN", "before_relaxation": {"source": "a calculated one from the Alexandria database", "space_group": "I4/mmm", "cell": {"a": 4.275, "c": 10.372}, "sites": [["Ac", "2a", 0, 0, 0], ["Os", "4d", 0, 0.5, 0.25], ["Si", "4e", 0, 0, 0.3579]]}}, "values": {"formation_energy_eV_per_atom": -0.695, "energy_above_hull_meV_per_atom": 0, "cohesive_energy_eV_per_atom": 6.51, "band_gap_eV": 0.0, "states_at_fermi_level_per_eV_per_atom": 0.33, "unenhanced_sommerfeld_coefficient_mJ_per_K2_per_mol_of_atoms": 0.78, "density_g_per_cm3": 11.58, "volume_Å3_per_atom": 19.03, "magnetic_order": "none", "formation_energy_with_spin_orbit_eV_per_atom": -0.681, "band_gap_with_spin_orbit_eV": 0.0, "states_at_fermi_level_with_spin_orbit_per_eV_per_atom": 0.37, "dimensions_of_bonding": 3, "is_polar": false, "nearest_neighbours_Å": {"Os–Si": 2.39, "Ac–Os": 3.37}, "neighbours": {"Ac": "8 Os at 3.37 Å and 8 Si at 3.38 Å [2 more Si at 3.69 Å]", "Os": "4 Si at 2.39 Å, 4 Os at 3.02 Å and 4 Ac at 3.37 Å", "Si": "4 Os at 2.39 Å, 1 Si at 3.06 Å and 4 Ac at 3.38 Å [1 more Ac at 3.69 Å]"}, "lowest_mixture_of_other_formulas": [{"formula": "Ac2Os3Si5", "space_group": "P4/mnc", "share_of_atoms": 0.667, "formation_energy_eV_per_atom": -0.626, "structure_is_by_analogy": true}, {"formula": "AcOsSi", "space_group": "P4/nmm", "share_of_atoms": 0.2, "formation_energy_eV_per_atom": -0.616, "structure_is_by_analogy": true}, {"formula": "Os", "share_of_atoms": 0.133}], "energy_above_that_mixture_meV_per_atom": -154}, "notes_on_the_results": {"notes": ["The relaxed crystal is itself among the listed phases, one built by analogy with a form of LaOs₂Si₂.", "No lower state came from starting with parallel spins."]}, "run_times": {"relaxation_and_ground_state": ["The learned potential PET-MAD, first guess at the structure, which DFT may not use (5 atoms): 10 s on 4 vCPUs (AMD EPYC).", "Our DFT code, r²SCAN single point, 5 runs (5 atoms): from 3 s (400 k-points, light settings) to 19 s (400 k-points, spin-polarised, light settings) on 4 vCPUs, summing to 56 s.", "Our DFT code, r²SCAN relaxation (5 atoms, 400 k-points, 7 steps): 18 s on 4 vCPUs (AMD EPYC).", "Our DFT code, r²SCAN single point with band energies (5 atoms, 512 k-points, bands at 199 k-points): 8 s on 4 vCPUs (AMD EPYC).", "Our DFT code, r²SCAN single point with density of states (5 atoms, 243 k-points, 1,944-point k-mesh for the density of states): 6 s on 4 vCPUs (AMD EPYC).", "Our DFT code, r²SCAN+SOC single point with density of states (5 atoms, 243 k-points, 1,944-point k-mesh for the density of states): 29 s on 16 vCPUs (Intel Xeon).", "Together these used 14 vCPU-minutes."]}}